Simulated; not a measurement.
{"series": "Guests making the same hops into vacancies of amorphous Ti₄₂C₁₇N₄₁, in which only the guest changes", "guest": "Rh", "host": "amorphous Ti₄₂C₁₇N₄₁", "what": "One Rh atom on a site of Ti, hopping into a vacancy of that site's element beside it. A real glass needn't diffuse by vacancies, which can close up, above all when it's warm.", "method": "Plane-wave PAW DFT in our DFT code, in neutral cells at the host's own lattice, with a Gaussian smearing of 0.1 eV and no vibrational terms. r²SCAN relaxed the atoms to about 0.025 eV/Å, and ran climbing-image elastic bands to 0.06, at the one k-point (¼, ¼, ¼) and without the program's default test that a top has only one unstable direction. Its energies are single points with a search for lower electronic states, on a shifted 2×2×2 mesh, with a smooth cutoff centred on 510 eV, and are extrapolated to no smearing. PBEsol and RPBE have the same structures, scaled to the host's volume in that functional, with no relaxation or search of their own, so a very low barrier can come out negative. They start from r²SCAN's state, or for a foreign guest from V to Ni afresh, with a moment on it.", "search": "The learned potential PET-MAD-S 1.6 tried 24 random vacancies, each with up to three of its nearest like atoms. 22 stayed open at both ends of a hop with a barrier, and each took its easiest such hop. r²SCAN ran 12 of them for the host's own atom, and these are among those that it confirmed. So they aren't a fair sample of all its sites, and probably favour that atom over a guest. A guest starts from that atom's band. The potential also relaxed three bowed paths for it, and r²SCAN ran the lowest that went another way, if that was about as low. Other neighbours' hops, and the vacancy's way back round the guest, weren't tried.", "definitions": "The substitution energy is that of exchanging a host atom for the guest, with both elements as reservoirs. It and the binding count from any lower state to which the host relaxed once its atom was put back (host_settled_by_eV). A vacancy's formation energy is against its own element too. The binding is positive where the guest makes the vacancy cheaper to form. The barrier is the path's top over its start. The activation over the host's own atom is the guest's barrier, less that atom's on the same hop and less the binding. An element's reference is its crystal, relaxed in each functional: face-centred cubic Rh; hexagonal close-packed Ti. A rate is (kT/h) exp(−barrier/kT), with that prefactor assumed, for a guest that is already at the start. It ignores the hop back, and so is no rate of diffusion. Neighbours lie within 0.45 Å of the sum of the two covalent radii. Charges and volumes are Bader's, and are null where the program warned of unstable basins at or beside the guest, and for Be, whose charges proved erratic. Moments are Hirshfeld's, and in a host that is otherwise no magnet a small one on the cell alone may be an artefact. atoms_near lists those within 3.6 Å of the guest, by their x, y and z from it in Å. band is at the one k-point, and gives each image's distance of the guest from its start in Å, and its energy in eV. Of the other bands, an unfinished one was usually stopped as too high, so its top is no saddle, and one to no well ends under 0.05 eV below its top. band's_warnings are the program's own codes. estimated_change_at_a_relaxed_volume_eV comes from the pressures and the bulk modulus, and isn't included in any value.", "lab_check": "This sort of host hasn't been checked. In metallic glasses, changes between guests in the main method's mean activation over the host's own atom missed those in measured activation energies of diffusion by 105% of their size.", "known_errors": "Sites differ, and one guest's barriers in one host scatter by a median 60% of their mean. A missed path leaves a barrier too high. Twice as many bowed paths from another seed moved 48 barriers by a mean of 0.000 eV (0.0% of their mean size). Going from the one k-point to the mesh moved 1309 barriers of voids and vacancies by a mean of 0.05 eV (5% of their mean size), and a 3×3×3 mesh then moved 16 voids' barriers by a mean of 0.02 eV (1% of their mean size). VASP's r²SCAN, on the same structures, differed from 23 barriers by a mean of 0.005 eV (0.5% of their mean size). The test of a top's order left 13 voids' barriers unchanged, 12 of them in metallic glasses. Three more, in trial cells of nitrides, gave no comparison, as the repeat found a lower start. No larger cell was tried.", "the_host": {"cells": "3 periodic cells with no surface, chosen from four or five for a low energy and no strong Bragg peak, though so small a cell can be partly ordered or demixed. Learned potentials quenched them from the melt (NEP89, under 1 GPa, at about 100 K/ps; PET-MAD-S 1.6 at about 800 K/ps), with springs to keep hot anions from pairing. The learned PET-MAD-S 1.6 annealed each briefly and kept whichever of 380 or more local disturbances, swaps of unlike atoms among them, lowered it, and r²SCAN relaxed it to about zero stress. Such a glass can still settle further, and a deposited film can be more porous, less pure or crystalline.", "atoms_in_a_cell": {"C": 20, "N": 50, "Ti": 50}, "in_r²SCAN_without_spin": {"density_g_cm3": 4.28, "one_cell's_rough_bulk_modulus_GPa": 150, "states_at_the_Fermi_level_per_eV_and_atom": 0.25, "mean_Bader_charges_e": {"C": -0.75, "N": -1.59, "Ti": 1.89}}}, "over_the_hops": {"on_Ti_sites": {"substitution_energy_eV": {"count": 4, "mean": {"r²SCAN": 3.57, "PBEsol": 3.61, "RPBE": 3.29}, "r²SCAN's_range": [3.23, 3.89], "r²SCAN's_standard_error": 0.18, "methods'_agreement_beyond_0.05_eV": {"on_each_member's_sign": {"agree": 4, "disagree": 0}, "on_each_pair's_order": {"agree": 5, "disagree": 0, "too_close_to_tell": 1}}}, "binding_to_the_vacancy_eV": {"count": 1, "mean": {"PBEsol": 0.47}, "methods'_agreement_beyond_0.05_eV": {"on_each_member's_sign": {"agree": 1, "disagree": 0}}}, "barrier_eV": {"count": 4, "mean": {"r²SCAN": 1.12, "PBEsol": 0.98, "RPBE": 1.0}, "r²SCAN's_range": [0.76, 1.46], "r²SCAN's_standard_error": 0.14, "methods'_agreement_beyond_0.05_eV": {"on_each_member's_sign": {"agree": 4, "disagree": 0}, "on_each_pair's_order": {"agree": 4, "disagree": 1, "too_close_to_tell": 1}}}, "activation_over_the_host's_own_atom_eV": {"count": 1, "mean": {"r²SCAN": -0.59, "PBEsol": -0.47, "RPBE": -0.63}, "methods'_agreement_beyond_0.05_eV": {"on_each_member's_sign": {"agree": 1, "disagree": 0}}}}}, "hops": [{"hop": 1, "cell": 1, "between_sites_of": "Ti", "no_binding": "The guest's places with and without the vacancy are 1.7 Å apart, so the difference between two sites might count as binding.", "end_over_start_eV": {"r²SCAN": -0.08, "PBEsol": -0.36, "RPBE": 0.01}, "substitution_energy_eV": {"r²SCAN": 3.89, "PBEsol": 3.99, "RPBE": 3.54}, "barrier_of_the_host's_own_atom_eV": {"r²SCAN": 1.7, "PBEsol": 1.65, "RPBE": 1.57}, "vacancy's_formation_energy_with_no_guest_eV": {"r²SCAN": 4.59, "PBEsol": 5.22, "RPBE": 3.99}, "log10_of_the_hop's_rate_per_s": {"100 °C": {"r²SCAN": -6.8, "PBEsol": -2.7, "RPBE": -4.0, "spread": 4.1}, "400 °C": {"r²SCAN": 2.2, "PBEsol": 4.5, "RPBE": 3.8, "spread": 2.3}}, "in_r²SCAN": {"with_no_vacancy": {"distance_from_the_site_Å": 0.9, "neighbours": {"N": {"count": 4, "shortest_Å": 2.05, "mean_Å": 2.07}, "Ti": {"count": 7, "shortest_Å": 2.64, "mean_Å": 2.9}}, "charge_e": 0.55, "volume_Å³": 15.6, "moment_μB": 0.0}, "at_the_start": {"neighbours": {"C": {"count": 1, "shortest_Å": 2.04, "mean_Å": 2.04}, "N": {"count": 3, "shortest_Å": 2.05, "mean_Å": 2.1}, "Ti": {"count": 5, "shortest_Å": 2.54, "mean_Å": 2.81}}, "charge_e": 0.51, "volume_Å³": 16.6, "moment_μB": 0.0, "cell's_moment_μB": 0.5, "atoms_near": "C 1.03 -0.88 1.53; N -0.20 1.71 1.13; N -1.13 1.06 -1.39; N -0.03 -1.61 -1.42; Ti 0.75 -2.43 0.16; Ti 0.01 0.14 -2.69; Ti -1.78 2.19 0.05; Ti 2.86 -0.42 0.67; N 2.73 1.20 -0.01; Ti -0.73 -1.44 2.53; N -2.33 -0.20 2.08; N 1.60 1.08 -2.78; N -0.75 -3.08 1.53"}, "at_the_top": {"neighbours": {"C": {"count": 1, "shortest_Å": 1.91, "mean_Å": 1.91}, "N": {"count": 2, "shortest_Å": 1.89, "mean_Å": 1.93}, "Ti": {"count": 7, "shortest_Å": 2.62, "mean_Å": 3.14}}, "charge_e": 0.6, "volume_Å³": 17.8, "moment_μB": 0.0}, "moving_most_across_the_top": "the guest", "at_the_end": {"neighbours": {"C": {"count": 2, "shortest_Å": 2.04, "mean_Å": 2.16}, "N": {"count": 4, "shortest_Å": 2.0, "mean_Å": 2.22}, "Ti": {"count": 7, "shortest_Å": 2.72, "mean_Å": 3.04}}, "charge_e": 0.83, "volume_Å³": 13.6, "moment_μB": 0.0}, "jump_Å": 2.72, "neighbours_left_behind": 5, "other_atoms_that_moved_over_1_Å": [], "band": [[0.0, 0.0], [0.6, 0.67], [1.5, 0.27], [1.1, 0.77], [1.8, 1.37], [2.6, 0.11], [2.7, -0.18]], "moved_with_spin": false, "rise_in_the_cell's_pressure_from_start_to_top_GPa": -0.19, "estimated_change_at_a_relaxed_volume_eV": {"barrier": 0.02}}}, {"hop": 2, "cell": 2, "between_sites_of": "Ti", "no_binding": "Beside the vacancy the guest led to an arrangement that is lower for the host's own atom too, and that gain would count as binding.", "doubts": ["Some of these results are doubtful; see the notes after them."], "barrier_eV": {"r²SCAN": 1.18, "PBEsol": 0.84, "RPBE": 1.07}, "substitution_energy_eV": {"r²SCAN": 3.85, "PBEsol": 3.76, "RPBE": 3.53}, "barrier_of_the_host's_own_atom_eV": {"PBEsol": 1.84, "RPBE": 1.67}, "vacancy's_formation_energy_with_no_guest_eV": {"r²SCAN": 3.32, "PBEsol": 3.8, "RPBE": 2.87}, "log10_of_the_hop's_rate_per_s": {"100 °C": {"r²SCAN": -3.1, "PBEsol": 1.6, "RPBE": -1.5, "spread": 4.7}, "400 °C": {"r²SCAN": 4.3, "PBEsol": 6.9, "RPBE": 5.1, "spread": 2.6}}, "in_r²SCAN": {"with_no_vacancy": {"distance_from_the_site_Å": 0.2, "neighbours": {"C": {"count": 1, "shortest_Å": 2.1, "mean_Å": 2.1}, "N": {"count": 4, "shortest_Å": 2.05, "mean_Å": 2.07}, "Ti": {"count": 7, "shortest_Å": 2.62, "mean_Å": 2.98}}, "charge_e": 0.67, "volume_Å³": 13.5, "moment_μB": 0.0}, "at_the_start": {"neighbours": {"C": {"count": 1, "shortest_Å": 2.01, "mean_Å": 2.01}, "N": {"count": 3, "shortest_Å": 2.13, "mean_Å": 2.18}, "Ti": {"count": 8, "shortest_Å": 2.72, "mean_Å": 3.03}}, "charge_e": 0.44, "volume_Å³": 15.9, "moment_μB": 0.0}, "at_the_top": {"neighbours": {"C": {"count": 1, "shortest_Å": 2.03, "mean_Å": 2.03}, "N": {"count": 3, "shortest_Å": 1.92, "mean_Å": 2.16}, "Ti": {"count": 7, "shortest_Å": 2.73, "mean_Å": 3.11}}, "charge_e": 0.59, "volume_Å³": 15.5, "moment_μB": 0.0, "atoms_near": "N -1.56 -1.07 0.30; C -1.02 0.67 -1.62; N -0.02 -0.71 2.13; N 2.00 -1.20 -0.03; N 1.14 2.11 -1.09; Ti 0.64 -2.40 1.13; Ti -2.78 0.34 -0.07; N -1.91 1.98 0.79; Ti -0.56 2.83 -0.55; C -1.80 1.64 -1.93; Ti 2.99 0.05 1.01; N 2.02 1.48 2.00; C -0.60 -0.22 3.25; N -0.82 -2.25 -2.30; Ti -0.44 -0.54 -3.25; N 1.56 -0.40 -2.94; Ti -1.96 -2.64 -0.68; Ti -2.27 -1.52 2.09; Ti 2.55 1.18 -2.14; Ti 2.21 2.78 0.45"}, "moving_most_across_the_top": "the guest", "jump_Å": 1.92, "neighbours_left_behind": 6, "other_atoms_that_moved_over_1_Å": [], "band": [[0.0, 0.0], [0.0, 0.01], [0.1, 0.1], [0.1, 0.12], [0.2, 0.44], [0.8, 1.19], [1.3, 1.15], [1.6, 0.37], [1.6, 0.3], [1.7, 0.64], [1.9, 0.63]], "band's_warnings": ["neb_end_point"], "moved_with_spin": false, "rise_in_the_cell's_pressure_from_start_to_top_GPa": -0.23, "estimated_change_at_a_relaxed_volume_eV": {"barrier": 0.02}}, "notes_on_the_results": {"doubts": ["At the start, a host atom lies over 1 Å from its place in the hop of the host's own atom."]}}, {"hop": 3, "cell": 2, "between_sites_of": "Ti", "barrier_eV": {"r²SCAN": 0.76, "PBEsol": 0.86, "RPBE": 0.74}, "end_over_start_eV": {"r²SCAN": 0.0, "PBEsol": -0.05, "RPBE": 0.03}, "substitution_energy_eV": {"r²SCAN": 3.3, "PBEsol": 3.39, "RPBE": 3.08}, "binding_to_the_vacancy_eV": {"PBEsol": 0.47}, "activation_over_the_host's_own_atom_eV": {"r²SCAN": -0.59, "PBEsol": -0.47, "RPBE": -0.63}, "barrier_of_the_host's_own_atom_eV": {"r²SCAN": 0.81, "PBEsol": 0.87, "RPBE": 0.83}, "vacancy's_formation_energy_with_no_guest_eV": {"r²SCAN": 4.2, "PBEsol": 4.57, "RPBE": 3.5}, "log10_of_the_hop's_rate_per_s": {"100 °C": {"r²SCAN": 2.6, "PBEsol": 1.3, "RPBE": 3.0, "spread": 1.7}, "400 °C": {"r²SCAN": 7.5, "PBEsol": 6.7, "RPBE": 7.6, "spread": 0.9}}, "in_r²SCAN": {"with_no_vacancy": {"distance_from_the_site_Å": 0.5, "neighbours": {"C": {"count": 1, "shortest_Å": 2.18, "mean_Å": 2.18}, "N": {"count": 3, "shortest_Å": 2.06, "mean_Å": 2.16}, "Ti": {"count": 9, "shortest_Å": 2.51, "mean_Å": 2.92}}, "charge_e": 0.23, "volume_Å³": 15.0, "moment_μB": 0.0}, "at_the_start": {"neighbours": {"C": {"count": 1, "shortest_Å": 2.04, "mean_Å": 2.04}, "N": {"count": 3, "shortest_Å": 2.13, "mean_Å": 2.19}, "Ti": {"count": 8, "shortest_Å": 2.56, "mean_Å": 2.94}}, "charge_e": 0.24, "volume_Å³": 15.7, "moment_μB": 0.0}, "at_the_top": {"neighbours": {"C": {"count": 1, "shortest_Å": 2.05, "mean_Å": 2.05}, "N": {"count": 3, "shortest_Å": 2.08, "mean_Å": 2.21}, "Ti": {"count": 5, "shortest_Å": 2.64, "mean_Å": 2.92}}, "charge_e": 0.17, "volume_Å³": 18.6, "moment_μB": 0.0}, "moving_most_across_the_top": "the guest", "at_the_end": {"neighbours": {"C": {"count": 3, "shortest_Å": 2.08, "mean_Å": 2.19}, "N": {"count": 4, "shortest_Å": 2.09, "mean_Å": 2.14}, "Ti": {"count": 6, "shortest_Å": 2.64, "mean_Å": 2.99}}, "charge_e": 0.71, "volume_Å³": 13.5, "moment_μB": 0.0}, "jump_Å": 2.69, "neighbours_left_behind": 8, "other_atoms_that_moved_over_1_Å": [], "band": [[0.0, 0.0], [0.6, 0.18], [0.8, 0.17], [1.1, 0.34], [0.9, 0.26], [1.4, 0.77], [1.9, 0.58], [2.4, 0.46], [2.7, 0.04]], "other_bands'_tops_eV": ["0.77"], "moved_with_spin": false, "rise_in_the_cell's_pressure_from_start_to_top_GPa": 0.2, "estimated_change_at_a_relaxed_volume_eV": {"barrier": -0.01}}}, {"hop": 4, "cell": 3, "between_sites_of": "Ti", "no_binding": "The guest's places with and without the vacancy are 1.2 Å apart, so the difference between two sites might count as binding.", "barrier_eV": {"r²SCAN": 1.07, "PBEsol": 1.06, "RPBE": 0.95}, "end_over_start_eV": {"r²SCAN": -0.21, "PBEsol": -0.3, "RPBE": -0.18}, "substitution_energy_eV": {"r²SCAN": 3.23, "PBEsol": 3.3, "RPBE": 3.0}, "barrier_of_the_host's_own_atom_eV": {"r²SCAN": 1.29, "PBEsol": 1.15, "RPBE": 1.25}, "vacancy's_formation_energy_with_no_guest_eV": {"r²SCAN": 3.02, "PBEsol": 3.43, "RPBE": 2.49}, "log10_of_the_hop's_rate_per_s": {"100 °C": {"r²SCAN": -1.6, "PBEsol": -1.4, "RPBE": 0.1, "spread": 1.7}, "400 °C": {"r²SCAN": 5.1, "PBEsol": 5.2, "RPBE": 6.0, "spread": 0.9}}, "in_r²SCAN": {"with_no_vacancy": {"distance_from_the_site_Å": 0.9, "neighbours": {"C": {"count": 2, "shortest_Å": 1.95, "mean_Å": 2.04}, "N": {"count": 2, "shortest_Å": 1.99, "mean_Å": 2.09}, "Ti": {"count": 7, "shortest_Å": 2.64, "mean_Å": 3.0}}, "charge_e": 0.32, "volume_Å³": 15.1, "moment_μB": 0.0}, "at_the_start": {"neighbours": {"C": {"count": 3, "shortest_Å": 1.98, "mean_Å": 2.12}, "N": {"count": 3, "shortest_Å": 2.05, "mean_Å": 2.22}, "Ti": {"count": 5, "shortest_Å": 2.62, "mean_Å": 2.88}}, "charge_e": 0.44, "volume_Å³": 14.7, "moment_μB": 0.0}, "at_the_top": {"neighbours": {"C": {"count": 2, "shortest_Å": 2.03, "mean_Å": 2.13}, "N": {"count": 2, "shortest_Å": 1.95, "mean_Å": 2.06}, "Ti": {"count": 7, "shortest_Å": 2.67, "mean_Å": 3.02}}, "charge_e": 0.39, "volume_Å³": 16.0, "moment_μB": 0.0}, "moving_most_across_the_top": "the guest", "at_the_end": {"neighbours": {"C": {"count": 1, "shortest_Å": 2.18, "mean_Å": 2.18}, "N": {"count": 4, "shortest_Å": 1.97, "mean_Å": 2.21}, "Ti": {"count": 8, "shortest_Å": 2.79, "mean_Å": 2.91}}, "charge_e": 0.28, "volume_Å³": 15.5, "moment_μB": 0.0}, "jump_Å": 2.63, "neighbours_left_behind": 7, "other_atoms_that_moved_over_1_Å": [], "band": [[0.0, 0.0], [0.3, 0.17], [0.7, 0.61], [1.1, 0.76], [1.4, 0.86], [1.7, 1.1], [2.0, 0.8], [2.3, 0.26], [2.5, -0.08], [2.6, -0.18], [2.6, -0.21]], "moved_with_spin": false, "rise_in_the_cell's_pressure_from_start_to_top_GPa": 0.22, "estimated_change_at_a_relaxed_volume_eV": {"barrier": 0.0}}}], "run_times": ["r²SCAN relaxations and elastic bands in our DFT code, for a hop into a vacancy, 8 runs (119 atoms): 29 to 117 s each on one H200.", "searches for lower electronic states, and single points in r²SCAN, PBEsol and RPBE, in our DFT code, 15 runs (119 to 120 atoms): 28 to 98 s each on one H200.", "a search for paths on the learned potential PET-MAD-S 1.6, 4 runs (119 atoms): 742 to 911 s each on 4 vCPUs (AMD EPYC).", "r²SCAN relaxations in our DFT code, of a guest on the host's site, 4 runs (120 atoms): 167 to 258 s each on 8 vCPUs (AMD EPYC, Intel Xeon).", "r²SCAN relaxation of an element's crystal in our DFT code, 2 runs (1 to 2 atoms): 9 to 12 s each on 8 vCPUs (AMD EPYC).", "PBEsol relaxation of an element's crystal in our DFT code, 2 runs (1 to 2 atoms): 7 to 8 s each on 8 vCPUs (AMD EPYC).", "RPBE relaxation of an element's crystal in our DFT code, 2 runs (1 to 2 atoms): 8 to 9 s each on 8 vCPUs (AMD EPYC)."]}